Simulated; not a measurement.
{"formula": "TlGaTe2", "space_group": "I4/mcm", "property": "relaxed structure and ground state", "method": {"name": "optB86b-vdW", "program": "VASP 6.6.1", "in_general": "The crystal is relaxed with density functional theory in VASP, a plane-wave PAW code, using optB86b-vdW, a nonlocal van der Waals functional, with spin. DFT starts from a learned potential's guess (PET-MAD or PET-OMat) where that lies near the starting structure, and from the starting structure too where the guess goes far. A few collinear magnetic orders are tried wherever a moment survives, and the relaxation keeps the starting symmetry unless such an order lowers it. All this is at 0 K, for perfectly ordered crystals, without zero-point energy, spin–orbit coupling or a Hubbard U. VASP gives the energies, forces and stresses, and our own optimiser moves the atoms and the cell, with the stress corrected for the finite cutoff.", "as_run": ["These runs have the PAW file Te_sv_GW, which has Te's 4s, 4p and 4d shells in the valence, though most of our runs in VASP freeze those."], "caveats": ["Spin–orbit coupling, which is left out, may narrow or close this gap. In our tests on 202 insulators with thallium, pooled over methods from PBE and r²SCAN to hybrids and G₀W₀, it took 0.15 eV off the gap in the median, and up to 1.0."]}, "values": {"volume_Å3_per_atom": 30.76, "density_g_per_cm3": 7.14, "formation_energy_eV_per_atom": -0.36, "band_gap_eV": 0.28, "least_direct_gap_eV": 0.45, "magnetic_order": "none"}, "structure": {"cell": {"a": 8.46, "c": 6.875}, "sites": [["Tl", "4a", 0, 0, 0.25], ["Ga", "4b", 0, 0.5, 0.25], ["Te", "8h", 0.1715, 0.6715, 0]], "relaxed_in": "optB86b-vdW", "starting_structure": "a measured one from the Crystallography Open Database", "before_relaxation": {"space_group": "I4/mcm", "cell": {"a": 8.429, "c": 6.865}, "sites": [["Tl", "4a", 0, 0, 0.25], ["Ga", "4b", 0, 0.5, 0.25], ["Te", "8h", 0.17, 0.67, 0]]}}, "measured": ["Measured at an unlisted temperature: a = 8.429 Å and c = 6.865 Å (Müller et al., Zeitschrift für anorganische und allgemeine Chemie 398, 207, 1973; COD 1527851). The relaxed volume is 0.9% larger. In the measured cell, the relaxed fractional coordinates put every atom within 0.02 Å of its measured place."], "notes_on_the_results": {"notes": ["Relaxed TlGaTe₂: space group I4/mcm, 8 atoms in the primitive cell, 30.76 Å³ per atom, 7.14 g/cm³", "Neighbours: Tl has 2 Tl at 3.44 Å and 8 Te at 3.58 Å. Ga has 4 Te at 2.68 Å [GaTe₄ tetrahedron, angles 100 to 114°]. Te has 2 Ga at 2.68 Å (80° apart) and 4 Tl at 3.58 Å. The shortest Ga–Ga distance is 3.44 Å.", "Formation energy: −0.360 eV per atom, from hcp Tl (space group P6_3/mmc), α-Ga (space group Cmce) and trigonal Te (space group P3_121).", "Magnetism: no moments survive from a start with parallel spins.", "Band gap (optB86b-vdW): 0.28 eV, indirect, from the zone-boundary point k = (1, 0, 0) to a point near k = (0.5, 0.5, 0.26). The least direct gap is 0.45 eV, at a point near k = (1, 0, 0.14). Spin–orbit coupling, which is left out, may narrow or close this gap. In our tests on 202 insulators with thallium, pooled over methods from PBE and r²SCAN to hybrids and G₀W₀, it took 0.15 eV off the gap in the median, and up to 1.0. Here k is in the reciprocal axes of the conventional cell.", "These runs have the PAW file Te_sv_GW, which has Te's 4s, 4p and 4d shells in the valence, though most of our runs in VASP freeze those."]}, "run_times": {"this_calculation": ["VASP, optB86b-vdW single point (8 atoms, 3×3×3 k-mesh, spin-polarised, light settings): 1.7 min on 16 vCPUs (AMD EPYC).", "The learned potential PET-OMat, finite-difference Hessian to precondition DFT's relaxation, 3 runs (8 atoms): 6 to 15 s each on 4 vCPUs, summing to 30 s.", "VASP, optB86b-vdW relaxation, 3 runs (8 atoms): from 2.9 min (45 k-points, 3 steps) to 6.5 min (3×3×3 k-mesh, 4 steps) on 16 vCPUs, summing to 15 min.", "VASP, optB86b-vdW single point with band energies (8 atoms, 96 k-points, bands at 114 k-points): 5.0 min on 16 vCPUs (AMD EPYC).", "Together these used 5.8 vCPU-hours."]}}